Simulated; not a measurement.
{"formula": "Y2O2(CN2)", "space_group": "P6_3/mmc", "property": "electric field gradients and quadrupole couplings", "method": {"name": "r²SCAN", "program": "dft", "known_error": "In our tests on 74 crystals, 83 quadrupole couplings of various elements lay typically 10% from the measured ones, and within 25% four times in five, though small ones can be far off."}, "notes": ["The gradients are for atoms at rest. Vzz is the tensor's principal value of largest size. A coupling is the size of eQVzz/h, for the isotope's tabulated quadrupole moment Q (Stone, IAEA, INDC(NDS)-0833, 2021).", "The remaining notes are on the crystal's structure and ground state.", "The gap in r²SCAN is typically 20 to 30% too narrow, by our tests."], "values": {"sites": {"Y": {"Vzz_1e21_V_per_m2": 5.76, "asymmetry": 0.0}, "C": {"Vzz_1e21_V_per_m2": -4.23, "asymmetry": 0.0}, "O": {"Vzz_1e21_V_per_m2": -0.71, "asymmetry": 0.0, "isotope": "17O", "quadrupole_coupling_size_MHz": 0.438, "highest_NQR_line_MHz": 0.131}, "N": {"Vzz_1e21_V_per_m2": 1.53, "asymmetry": 0.0, "Vzz_axis": "along c (towards a neighbouring C)", "isotope": "14N", "quadrupole_coupling_size_MHz": 0.757, "highest_NQR_line_MHz": 0.567}}}, "structure": {"cell": {"a": 3.707, "c": 16.367}, "sites": [["Y", "4f", "1/3", "2/3", 0.0887], ["C", "2b", 0, 0, 0.25], ["O", "4f", "1/3", "2/3", 0.5516], ["N", "4e", 0, 0, 0.175]], "relaxed_in": "r²SCAN", "starting_structure": "a calculated one from the Materials Project"}, "ground_state": {"method": "r²SCAN", "program": "dft", "energy_above_hull_meV_per_atom": 0, "magnetic_order": "none"}, "notes_on_the_results": {"notes": ["By Löwdin's projections, N's p orbital along the axis of Vzz holds 1.33 electrons, and the two across it 1.42 each on average. These counts move charge from anions to cations, so they compare only between sites with like neighbours, and to about 0.03 electron. In our tests an imbalance of under 0.2 electron followed the gradient poorly."]}, "run_times": {"this_property": ["r²SCAN single point with electric field gradients (14 atoms, 300 k-points): 7 s on 4 vCPUs (AMD EPYC).", "r²SCAN single point (14 atoms, 300 k-points): 9 s on 4 vCPUs (AMD EPYC).", "Together these used 64 vCPU-seconds."]}}